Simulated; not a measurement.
{"series": "Core levels after adsorption of the monoaminosilanes on bare NiAl(110)", "what_changes": "the amino group", "about": "These values are gathered from the members' own records, and the series may have further members that aren't given here. A pair of members is compared in the methods that have both. The methods disagree on it if two put it in opposite orders, each by more than any stated margin, and it's otherwise too close to tell if one is within that margin. Signs are counted likewise. A percentage is null where the mean size is within the margin. Agreement between methods doesn't show that they're right.", "quantities": [{"quantity": "Si 2p3/2 binding energy from the Fermi level, in eV", "methods_and_checks": ["Plane-wave PAW DFT in VASP 6.6.1, as the difference of total energies with and without a core hole, corrected on a surface for the hole's periodic images. Each functional takes the same structure, which r²SCAN+rVV10 in our DFT code relaxed, mostly from a learned potential's proposal. Each element's binding energies are tied to one measured line, so the functionals' agreement on their size shows little, and it's their changes between members that test them. The runs have a frozen core, and on our test molecules r²SCAN's 2p shifts of Al, Si, P and S were on average 6 to 7% larger than all-electron PySCF's, by up to 0.6 eV, and some metals' were off by as large a share or more. A small shift whose initial- and final-state parts nearly cancel can be off by a larger one. A member with unlike atoms of an element gives the sort that its note names. Unless the quantity names an element, that atom can be of another element from one member to the next, as the one that binds comes first. Outside metals each face has its own zero, its vacuum level, so a change of binding energy between faces includes that of their potentials, and spectra wouldn't show it as it stands. Members can differ in their site and coverage, and their own records have the known errors."], "members": [{"member": "SiH3(NMe2)", "note": "2p3/2 of Si in SiH3(NMe2), bonded to 3 H and N, and to 2 Ni of the surface; its sort is unchecked against measurements", "r²SCAN": 100.69, "RPBE": 100.69, "PBEsol": 100.69}, {"member": "SiH3(NEt2)", "note": "2p3/2 of Si in SiH3(NEt2), bonded to 3 H and N, and to 2 Ni of the surface; its sort is unchecked against measurements", "r²SCAN": 100.67, "RPBE": 100.67, "PBEsol": 100.67}, {"member": "SiH3(NiPr2)", "note": "2p3/2 of Si in SiH3(NiPr2), bonded to 3 H and N, and to 2 Ni of the surface; its own record has a doubt; its sort is unchecked against measurements", "r²SCAN": 100.44, "RPBE": 100.46, "PBEsol": 100.45}], "agreement": {"margin": 0.1, "all methods": {"on_each_member's_sign": {"agree": 3, "disagree": 0}, "on_each_pair's_order": {"agree": 2, "disagree": 0, "too_close_to_tell": 1}}, "RPBE against r²SCAN": {"on_each_member's_sign": {"agree": 3, "disagree": 0}, "on_each_pair's_order": {"agree": 2, "disagree": 0, "too_close_to_tell": 1}, "mean_difference": 0.00667, "mean_absolute_difference_as_percent_of_the_mean_size": 0.0, "mean_absolute_difference_in_changes_between_members_as_percent_of_their_mean_size": 8.0}, "PBEsol against r²SCAN": {"on_each_member's_sign": {"agree": 3, "disagree": 0}, "on_each_pair's_order": {"agree": 2, "disagree": 0, "too_close_to_tell": 1}, "mean_difference": 0.00333, "mean_absolute_difference_as_percent_of_the_mean_size": 0.0, "mean_absolute_difference_in_changes_between_members_as_percent_of_their_mean_size": 4.0}}}, {"quantity": "shift of the named atom's line from the free molecule's, in eV", "methods_and_checks": ["Plane-wave PAW DFT in VASP 6.6.1, as the difference of total energies with and without a core hole, corrected on a surface for the hole's periodic images. Each functional takes the same structure, which r²SCAN+rVV10 in our DFT code relaxed, mostly from a learned potential's proposal. Each element's binding energies are tied to one measured line, so the functionals' agreement on their size shows little, and it's their changes between members that test them. The runs have a frozen core, and on our test molecules r²SCAN's 2p shifts of Al, Si, P and S were on average 6 to 7% larger than all-electron PySCF's, by up to 0.6 eV, and some metals' were off by as large a share or more. A small shift whose initial- and final-state parts nearly cancel can be off by a larger one. A member with unlike atoms of an element gives the sort that its note names. Unless the quantity names an element, that atom can be of another element from one member to the next, as the one that binds comes first. Outside metals each face has its own zero, its vacuum level, so a change of binding energy between faces includes that of their potentials, and spectra wouldn't show it as it stands. Members can differ in their site and coverage, and their own records have the known errors."], "members": [{"member": "SiH3(NMe2)", "note": "2p3/2 of Si in SiH3(NMe2), bonded to 3 H and N, and to 2 Ni of the surface; counted from free SiH3(NMe2)'s Si bonded to 3 H and N; its sort is unchecked against measurements", "r²SCAN": -1.19, "RPBE": -1.35, "PBEsol": -1.18}, {"member": "SiH3(NEt2)", "note": "2p3/2 of Si in SiH3(NEt2), bonded to 3 H and N, and to 2 Ni of the surface; counted from free SiH3(NEt2)'s Si bonded to 3 H and N; its sort is unchecked against measurements", "r²SCAN": -1.05, "RPBE": -1.2, "PBEsol": -1.04}, {"member": "SiH3(NiPr2)", "note": "2p3/2 of Si in SiH3(NiPr2), bonded to 3 H and N, and to 2 Ni of the surface; counted from free SiH3(NiPr2)'s Si bonded to 3 H and N; its own record has a doubt; its sort is unchecked against measurements", "r²SCAN": -1.15, "RPBE": -1.28, "PBEsol": -1.12}], "agreement": {"margin": 0.1, "all methods": {"on_each_member's_sign": {"agree": 3, "disagree": 0}, "on_each_pair's_order": {"agree": 1, "disagree": 0, "too_close_to_tell": 2}}, "RPBE against r²SCAN": {"on_each_member's_sign": {"agree": 3, "disagree": 0}, "on_each_pair's_order": {"agree": 1, "disagree": 0, "too_close_to_tell": 2}, "mean_difference": -0.147, "mean_absolute_difference_as_percent_of_the_mean_size": 13.0, "mean_absolute_difference_in_changes_between_members_as_percent_of_their_mean_size": null}, "PBEsol against r²SCAN": {"on_each_member's_sign": {"agree": 3, "disagree": 0}, "on_each_pair's_order": {"agree": 1, "disagree": 0, "too_close_to_tell": 2}, "mean_difference": 0.0167, "mean_absolute_difference_as_percent_of_the_mean_size": 1.5, "mean_absolute_difference_in_changes_between_members_as_percent_of_their_mean_size": null}}}, {"quantity": "N 1s binding energy from the Fermi level, in eV", "methods_and_checks": ["Plane-wave PAW DFT in VASP 6.6.1, as the difference of total energies with and without a core hole, corrected on a surface for the hole's periodic images. Each functional takes the same structure, which r²SCAN+rVV10 in our DFT code relaxed, mostly from a learned potential's proposal. Each element's binding energies are tied to one measured line, so the functionals' agreement on their size shows little, and it's their changes between members that test them. The runs have a frozen core, and on our test molecules r²SCAN's 2p shifts of Al, Si, P and S were on average 6 to 7% larger than all-electron PySCF's, by up to 0.6 eV, and some metals' were off by as large a share or more. A small shift whose initial- and final-state parts nearly cancel can be off by a larger one. A member with unlike atoms of an element gives the sort that its note names. Unless the quantity names an element, that atom can be of another element from one member to the next, as the one that binds comes first. Outside metals each face has its own zero, its vacuum level, so a change of binding energy between faces includes that of their potentials, and spectra wouldn't show it as it stands. Members can differ in their site and coverage, and their own records have the known errors."], "members": [{"member": "SiH3(NMe2)", "note": "1s of N in SiH3(NMe2), bonded to 2 C and Si, and to Al of the surface; its sort is unchecked against measurements", "r²SCAN": 399.27, "RPBE": 399.29, "PBEsol": 399.42}, {"member": "SiH3(NEt2)", "note": "1s of N in SiH3(NEt2), bonded to 2 C and Si, and to Al of the surface; its sort is unchecked against measurements", "r²SCAN": 399.05, "RPBE": 399.07, "PBEsol": 399.2}, {"member": "SiH3(NiPr2)", "note": "1s of N in SiH3(NiPr2), bonded to 2 C and Si; its own record has a doubt; its sort is unchecked against measurements", "r²SCAN": 398.02, "RPBE": 398.08, "PBEsol": 398.21}], "agreement": {"margin": 0.1, "all methods": {"on_each_member's_sign": {"agree": 3, "disagree": 0}, "on_each_pair's_order": {"agree": 3, "disagree": 0}}, "RPBE against r²SCAN": {"on_each_member's_sign": {"agree": 3, "disagree": 0}, "on_each_pair's_order": {"agree": 3, "disagree": 0}, "mean_difference": 0.0333, "mean_absolute_difference_as_percent_of_the_mean_size": 0.0, "mean_absolute_difference_in_changes_between_members_as_percent_of_their_mean_size": 3.2}, "PBEsol against r²SCAN": {"on_each_member's_sign": {"agree": 3, "disagree": 0}, "on_each_pair's_order": {"agree": 3, "disagree": 0}, "mean_difference": 0.163, "mean_absolute_difference_as_percent_of_the_mean_size": 0.0, "mean_absolute_difference_in_changes_between_members_as_percent_of_their_mean_size": 3.2}}}, {"quantity": "C 1s binding energy from the Fermi level, in eV", "methods_and_checks": ["Plane-wave PAW DFT in VASP 6.6.1, as the difference of total energies with and without a core hole, corrected on a surface for the hole's periodic images. Each functional takes the same structure, which r²SCAN+rVV10 in our DFT code relaxed, mostly from a learned potential's proposal. Each element's binding energies are tied to one measured line, so the functionals' agreement on their size shows little, and it's their changes between members that test them. The runs have a frozen core, and on our test molecules r²SCAN's 2p shifts of Al, Si, P and S were on average 6 to 7% larger than all-electron PySCF's, by up to 0.6 eV, and some metals' were off by as large a share or more. A small shift whose initial- and final-state parts nearly cancel can be off by a larger one. A member with unlike atoms of an element gives the sort that its note names. Unless the quantity names an element, that atom can be of another element from one member to the next, as the one that binds comes first. Outside metals each face has its own zero, its vacuum level, so a change of binding energy between faces includes that of their potentials, and spectra wouldn't show it as it stands. Members can differ in their site and coverage, and their own records have the known errors."], "members": [{"member": "SiH3(NMe2)", "note": "1s of C in SiH3(NMe2), bonded to 3 H and N; its sort is unchecked against measurements", "r²SCAN": 285.91, "RPBE": 285.89, "PBEsol": 285.86}, {"member": "SiH3(NEt2)", "note": "1s of C in SiH3(NEt2), bonded to 2 H, N and C; its own record has a doubt; its sort is unchecked against measurements. With a hole in every cell the work function is under 2 eV, so the species probably draws too many electrons.", "r²SCAN": 285.89, "RPBE": 285.88, "PBEsol": 285.89}, {"member": "SiH3(NiPr2)", "note": "1s of C in SiH3(NiPr2), bonded to H, N and 2 C; its own record has a doubt; its sort is unchecked against measurements. With a hole in every cell the work function is under 2 eV, so the species probably draws too many electrons.", "r²SCAN": 285.7, "RPBE": 285.71, "PBEsol": 285.75}], "agreement": {"margin": 0.1, "all methods": {"on_each_member's_sign": {"agree": 3, "disagree": 0}, "on_each_pair's_order": {"agree": 2, "disagree": 0, "too_close_to_tell": 1}}, "RPBE against r²SCAN": {"on_each_member's_sign": {"agree": 3, "disagree": 0}, "on_each_pair's_order": {"agree": 2, "disagree": 0, "too_close_to_tell": 1}, "mean_difference": -0.00667, "mean_absolute_difference_as_percent_of_the_mean_size": 0.0, "mean_absolute_difference_in_changes_between_members_as_percent_of_their_mean_size": 14.3}, "PBEsol against r²SCAN": {"on_each_member's_sign": {"agree": 3, "disagree": 0}, "on_each_pair's_order": {"agree": 2, "disagree": 0, "too_close_to_tell": 1}, "mean_difference": 0.0, "mean_absolute_difference_as_percent_of_the_mean_size": 0.0, "mean_absolute_difference_in_changes_between_members_as_percent_of_their_mean_size": 47.6}}}, {"quantity": "shift from the substrate's own line, of a surface atom that the species has changed, in eV", "methods_and_checks": ["Plane-wave PAW DFT in VASP 6.6.1, as the difference of total energies with and without a core hole, corrected on a surface for the hole's periodic images. Each functional takes the same structure, which r²SCAN+rVV10 in our DFT code relaxed, mostly from a learned potential's proposal. Each element's binding energies are tied to one measured line, so the functionals' agreement on their size shows little, and it's their changes between members that test them. The runs have a frozen core, and on our test molecules r²SCAN's 2p shifts of Al, Si, P and S were on average 6 to 7% larger than all-electron PySCF's, by up to 0.6 eV, and some metals' were off by as large a share or more. A small shift whose initial- and final-state parts nearly cancel can be off by a larger one. A member with unlike atoms of an element gives the sort that its note names. Unless the quantity names an element, that atom can be of another element from one member to the next, as the one that binds comes first. Outside metals each face has its own zero, its vacuum level, so a change of binding energy between faces includes that of their potentials, and spectra wouldn't show it as it stands. Members can differ in their site and coverage, and their own records have the known errors."], "members": [{"member": "SiH3(NMe2)", "note": "2p3/2 of surface Ni bonded to H, 6 Al and 4 Ni, and to Si of the species; its sort is unchecked against measurements", "r²SCAN": 0.53, "RPBE": 0.49, "PBEsol": 0.48}, {"member": "SiH3(NEt2)", "note": "2p3/2 of surface Ni bonded to H, 6 Al and 4 Ni, and to Si of the species; its sort is unchecked against measurements", "r²SCAN": 0.54, "RPBE": 0.5, "PBEsol": 0.49}, {"member": "SiH3(NiPr2)", "note": "2p3/2 of surface Ni bonded to H, 6 Al and 4 Ni, and to Si of the species; its own record has a doubt; its sort is unchecked against measurements", "r²SCAN": 0.43, "RPBE": 0.4, "PBEsol": 0.39}], "agreement": {"margin": 0.1, "all methods": {"on_each_member's_sign": {"agree": 3, "disagree": 0}, "on_each_pair's_order": {"agree": 0, "disagree": 0, "too_close_to_tell": 3}}, "RPBE against r²SCAN": {"on_each_member's_sign": {"agree": 3, "disagree": 0}, "on_each_pair's_order": {"agree": 0, "disagree": 0, "too_close_to_tell": 3}, "mean_difference": -0.0367, "mean_absolute_difference_as_percent_of_the_mean_size": 7.3, "mean_absolute_difference_in_changes_between_members_as_percent_of_their_mean_size": null}, "PBEsol against r²SCAN": {"on_each_member's_sign": {"agree": 3, "disagree": 0}, "on_each_pair's_order": {"agree": 0, "disagree": 0, "too_close_to_tell": 3}, "mean_difference": -0.0467, "mean_absolute_difference_as_percent_of_the_mean_size": 9.3, "mean_absolute_difference_in_changes_between_members_as_percent_of_their_mean_size": null}}}]}